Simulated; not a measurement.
{"material": "Hf0.5Zr0.5O2 with Y on 6.25% of the cation sites and compensating vacancies on 1.56% of the O sites, as a (111) film at +3% biaxial strain", "wanted": "its permittivity, stiffness and piezoelectric constants", "series": ["Hf0.5Zr0.5O2 with 2 X on cation sites and 1 anion vacancy, in a cell of 32 formula units, as a (111) film at +3% strain: the element X changes", "Hf0.5Zr0.5O2 with 2 Y on cation sites and 1 anion vacancy, in a cell of 32 formula units, as a (111) film: the strain changes", "Fluorite oxides with 2 Y on cation sites and 1 anion vacancy, in a cell of 32 formula units, as a (111) film at +3% strain: the host changes"], "method": "Plane-wave PAW DFT in our DFT code, at 0 K, in a neutral periodic cell of 32 formula units, Hf15Zr15Y2O63, with a smooth cutoff centred at 570 eV (510 in HSE06). Structures were searched with the learned potential PET-MAD, and relaxed on the forces of r²SCAN+rVV10. The cations are in one fixed quasi-random arrangement. Vacancies and guest anions are on the lowest sites that a search of each stress-free phase found. The search for the tetragonal phase leans against forms in which Hf and Zr lose their eighth bond, so such a form can lie lower. The film is a bulk cell with no surfaces, whose plane is held at this strain from the same composition's stress-free polar phase (positive is tensile). It can stretch and shear out of that plane. The other phases are clamped to that plane, each in the lowest of the orientations that fit it best. One that wasn't found may last in an orientation that fits less well. Values in r²SCAN, PBEsol and LDA are each relaxed again in that functional, on its own lattice. Gaps are between the last filled and the first empty level on four k-points that include Γ, after a search for lower electronic states, and HSE06's are on the r²SCAN+rVV10 structures. Optical permittivities and Born charges are by perturbation theory, on k-points that our DFT code refines. The ions' harmonic response, the stiffness and the Berry phases are by finite differences on the k-point (¼, ¼, ¼).", "definitions": "Permittivities are relative and at fixed strain, stiffnesses are at fixed field, and piezoelectric constants are the proper ones. All are those of one domain, with no part from moving walls, hopping defects or a change of phase. Axes 1, 2 and 3 are x, y and z, which lie along or near each cell's a, b and c. In the polar phase a is the long axis, and c points along the polarisation as counted from the fluorite structure. The tetragonal phase has a cell like the fluorite's, and its fourfold axis is that of its largest shift, which is usually a. d33f is along the normal of the film, with the plane across it clamped. A mean is a third of the trace. Stiffnesses are the slopes of the stress in the strained state, and C13 is that of σ3. The effective polar frequency is that at which one vibration with all the Born charges' strength would give the ions' part of the permittivity. The shifts are means along axis 3, for a field or a strain along it, and linearity is tested only there. Coordinations are Hoppe's effective ones.", "known_errors": ["Mean errors of r²SCAN+rVV10 against measurements at room temperature, with marks that were set beforehand: monoclinic and polar fluorites' static permittivity, 17% on 4 values (mark 25%); bulk yttria-stabilised zirconia's static permittivity, 21% on 4 values (mark 20%) and 44% on 1 change with doping, which misses; doped tetragonal and cubic films' static permittivity, 41% on 6 values (mark 25%), which misses; yttria-stabilised zirconia's optical permittivity, 9% on 1 value (mark 10%).", "For HfO2 and its alloys alone, the sizes were off by these amounts: static permittivity −31 to +145% (8 values).", "For ZrO2 and its alloys alone, the sizes were off by these amounts: static permittivity −11 to +27% (6 values); optical permittivity +9% (1 value).", "Laboratories differ by up to about half on these permittivities. Stiffnesses, piezoelectric constants, strained films and uncompensated vacancies weren't checked against measurements.", "Against denser k-meshes, in one or two doped cells, the semilocal permittivities, stiffnesses and e33 moved by 0.2% at most, and the shears' e by under 2%, but the one k-point splits tetragonal HfO2's two equal principal values by up to 6%.", "In 16 polar cells VASP, along our DFT code's patterns of shifts, differed on average by 2.9% in the ions' part of ε33, 3.7% in e33 and 0.6% in C33.", "In 3 doped hafnias, the standard deviation between two or three quasi-random arrangements was 0 to 2% in the monoclinic phase's mean static permittivity, 1 to 5% in the polar one's, 18 to 39% in the tetragonal one's and 7 to 43% in e33.", "In 5 doped zirconias, the standard deviation between two or three quasi-random arrangements was 0 to 1% in the monoclinic phase's mean static permittivity, 1 to 10% in the polar one's, 2 to 7% in the tetragonal one's and 3 to 32% in e33."], "doubts": ["Some of these results are doubtful; see the notes after them."], "phases": {"polar orthorhombic (Pca2₁)": {"mean_static_permittivity": {"r²SCAN+rVV10": 29.7, "r²SCAN": 32.0, "PBEsol": 32.0, "LDA": 29.0}, "static_permittivity_normal_to_the_film": {"r²SCAN+rVV10": 28.2, "r²SCAN": 30.7, "PBEsol": 30.5, "LDA": 27.9}, "static_permittivity_11_22_33": {"r²SCAN+rVV10": [21.6, 30.3, 37.0], "r²SCAN": [21.7, 32.8, 41.4], "PBEsol": [23.0, 33.0, 40.1], "LDA": [22.1, 30.1, 34.8]}, "mean_optical_permittivity": {"r²SCAN+rVV10": 4.79, "r²SCAN": 4.76, "PBEsol": 5.21, "LDA": 5.23}, "e33_C_per_m2": {"r²SCAN+rVV10": -1.92, "r²SCAN": -2.38, "PBEsol": -2.0, "LDA": -1.63}, "e31_C_per_m2": {"r²SCAN+rVV10": -3.38, "r²SCAN": -4.54, "PBEsol": -3.51, "LDA": -2.16}, "e32_C_per_m2": {"r²SCAN+rVV10": -2.65, "r²SCAN": -3.28, "PBEsol": -2.79, "LDA": -2.1}, "e15_C_per_m2": {"r²SCAN+rVV10": -0.45, "r²SCAN": -0.53, "PBEsol": -0.45, "LDA": -0.27}, "e24_C_per_m2": {"r²SCAN+rVV10": 0.76, "r²SCAN": 0.76, "PBEsol": 0.82, "LDA": 0.88}, "d33f_pm_per_V": {"r²SCAN+rVV10": 1.96, "r²SCAN": 2.66, "PBEsol": 2.72, "LDA": 2.9}, "C11_C22_C33_GPa": {"r²SCAN+rVV10": [238, 347, 355], "r²SCAN": [173, 328, 341], "PBEsol": [224, 330, 340], "LDA": [295, 364, 365]}, "C23_C13_C12_GPa": {"r²SCAN+rVV10": [96, 55, 71], "r²SCAN": [83, 25, 37], "PBEsol": [92, 53, 65], "LDA": [109, 85, 103]}, "C44_C55_C66_GPa": {"r²SCAN+rVV10": [73, 30, 76], "r²SCAN": [69, 3, 64], "PBEsol": [67, 20, 68], "LDA": [72, 44, 81]}, "gap_eV": {"r²SCAN+rVV10": 3.87, "r²SCAN": 3.95, "PBEsol": 3.49, "LDA": 3.45, "HSE06": 4.99}, "lattice_constants_A": {"r²SCAN+rVV10": [5.323, 5.124, 5.137], "r²SCAN": [5.341, 5.139, 5.148], "PBEsol": [5.312, 5.118, 5.128], "LDA": [5.26, 5.078, 5.089]}, "what_explains_them_in_r²SCAN+rVV10": {"angles_deg": [92.1, 92.3, 92.0], "volume_per_cation_site_A3": 34.95, "density_g_per_cm3": 7.767, "by_element": {"Y": {"coordination": 6.4, "bond_A": 2.282, "bader_charge_e": 2.25, "mean_born_charge_e": 3.95, "shift_against_O_pm_per_MV_per_cm": 1.73, "shift_against_O_pm_per_percent_of_strain": -1.97}, "Hf": {"coordination": 6.5, "bond_A": 2.141, "bader_charge_e": 2.73, "mean_born_charge_e": 5.21, "shift_against_O_pm_per_MV_per_cm": 1.32, "shift_against_O_pm_per_percent_of_strain": -1.25}, "Zr": {"coordination": 6.3, "bond_A": 2.146, "bader_charge_e": 2.69, "mean_born_charge_e": 5.29, "shift_against_O_pm_per_MV_per_cm": 1.52, "shift_against_O_pm_per_percent_of_strain": -1.31}, "O": {"coordination": 3.3, "bond_A": 2.151, "bader_charge_e": -1.36, "mean_born_charge_e": -2.63}}, "mean_stress_in_the_plane_GPa": 8.1, "anions'_mean_polar_shift_A": 0.222, "vacancies'_and_guest_anions'_sites": [{"what": "anion vacancy", "bonded_sites": ["Hf", "Y", "Zr"], "nearest_dopant_A": 2.1}], "effective_polar_frequency_per_cm": 255, "ions'_part_of_the_permittivity_33": {"linear": 32.2, "between fields of ±1 MV/cm": 32.5}, "with_the_ions_clamped": {"e33_C_per_m2": 0.53, "C33_GPa": 412}, "ions'_part_of_e33_C_per_m2": {"linear": -2.45, "between strains of ±0.5%": -2.45}}}, "tetragonal (P4₂/nmc)": {"orientation": "It has its fourfold axis at about 55° to the film's normal.", "mean_static_permittivity": {"r²SCAN+rVV10": 39.7, "LDA": 35.9}, "static_permittivity_normal_to_the_film": {"r²SCAN+rVV10": 25.1, "LDA": 23.6}, "static_permittivity's_principal_values": {"r²SCAN+rVV10": [19.9, 35.9, 63.2], "LDA": [20.9, 33.6, 53.2]}, "mean_optical_permittivity": {"r²SCAN+rVV10": 4.78, "LDA": 5.21}, "gap_eV": {"r²SCAN+rVV10": 4.46, "LDA": 3.94, "HSE06": 5.6}, "lattice_constants_A": {"r²SCAN+rVV10": [5.252, 5.13, 5.138], "LDA": [5.188, 5.084, 5.09]}, "share_of_Hf_and_Zr_with_eight_bonds_of_those_that_vacancies_allow": {"r²SCAN+rVV10": 0.23, "LDA": 0.27}, "no_value": {"r²SCAN": "It distorted past our own limits for counting it as that phase. It ended 0.31 Å rms from the pure tetragonal phase, with 0 atoms over 0.7 Å from its sites, and 32% of the way to the monoclinic phase.", "PBEsol": "It distorted past our own limits for counting it as that phase. It ended 0.32 Å rms from the pure tetragonal phase, with 0 atoms over 0.7 Å from its sites, and 31% of the way to the monoclinic phase."}, "what_explains_them_in_r²SCAN+rVV10": {"angles_deg": [92.1, 93.1, 92.7], "volume_per_cation_site_A3": 34.49, "density_g_per_cm3": 7.871, "by_element": {"Y": {"coordination": 7.4, "bond_A": 2.325, "bader_charge_e": 2.27, "mean_born_charge_e": 3.98, "shift_against_O_pm_per_MV_per_cm": 1.8}, "Hf": {"coordination": 6.3, "bond_A": 2.126, "bader_charge_e": 2.73, "mean_born_charge_e": 5.18, "shift_against_O_pm_per_MV_per_cm": 1.46}, "Zr": {"coordination": 6.4, "bond_A": 2.148, "bader_charge_e": 2.69, "mean_born_charge_e": 5.29, "shift_against_O_pm_per_MV_per_cm": 1.73}, "O": {"coordination": 3.3, "bond_A": 2.146, "bader_charge_e": -1.36, "mean_born_charge_e": -2.62}}, "mean_stress_in_the_plane_GPa": 4.4, "anions'_mean_tetragonal_shift_along_a_b_c_A": [0.29, 0.02, 0.03], "vacancies'_and_guest_anions'_sites": [{"what": "anion vacancy", "bonded_sites": ["Hf", "Hf", "Zr", "Zr"], "nearest_dopant_A": 4.1}], "effective_polar_frequency_per_cm": 215, "ions'_part_of_the_permittivity_33": {"linear": 37.6, "between fields of ±1 MV/cm": 38.0}}}, "monoclinic (P2₁/c)": {"orientation": "It has its long axis (when stress-free) at about 55° to the film's normal, its twofold axis at about 55° to the film's normal and the normal within its obtuse angle.", "mean_static_permittivity": {"r²SCAN+rVV10": 19.4, "r²SCAN": 19.9, "PBEsol": 20.4, "LDA": 19.3}, "static_permittivity_normal_to_the_film": {"r²SCAN+rVV10": 19.4, "r²SCAN": 19.8, "PBEsol": 20.3, "LDA": 19.2}, "static_permittivity's_principal_values": {"r²SCAN+rVV10": [16.4, 20.2, 21.7], "r²SCAN": [16.5, 20.6, 22.4], "PBEsol": [16.9, 21.4, 22.9], "LDA": [16.2, 20.3, 21.4]}, "mean_optical_permittivity": {"r²SCAN+rVV10": 4.75, "r²SCAN": 4.72, "PBEsol": 5.16, "LDA": 5.17}, "gap_eV": {"r²SCAN+rVV10": 4.21, "r²SCAN": 4.31, "PBEsol": 3.76, "LDA": 3.67, "HSE06": 5.34}, "lattice_constants_A": {"r²SCAN+rVV10": [5.165, 5.347, 5.009], "r²SCAN": [5.187, 5.355, 5.024], "PBEsol": [5.158, 5.343, 4.998], "LDA": [5.108, 5.308, 4.956]}, "what_explains_them_in_r²SCAN+rVV10": {"angles_deg": [91.0, 95.7, 91.3], "volume_per_cation_site_A3": 34.4, "density_g_per_cm3": 7.892, "by_element": {"Y": {"coordination": 6.8, "bond_A": 2.269, "bader_charge_e": 2.24, "mean_born_charge_e": 3.92, "shift_against_O_pm_per_MV_per_cm": 0.47}, "Hf": {"coordination": 6.6, "bond_A": 2.124, "bader_charge_e": 2.72, "mean_born_charge_e": 5.15, "shift_against_O_pm_per_MV_per_cm": 0.57}, "Zr": {"coordination": 6.6, "bond_A": 2.139, "bader_charge_e": 2.68, "mean_born_charge_e": 5.23, "shift_against_O_pm_per_MV_per_cm": 0.63}, "O": {"coordination": 3.4, "bond_A": 2.135, "bader_charge_e": -1.35, "mean_born_charge_e": -2.6}}, "mean_stress_in_the_plane_GPa": 0.0, "vacancies'_and_guest_anions'_sites": [{"what": "anion vacancy", "bonded_sites": ["Hf", "Hf", "Zr"], "nearest_dopant_A": 3.5}], "effective_polar_frequency_per_cm": 334, "ions'_part_of_the_permittivity_33": {"linear": 15.7, "between fields of ±1 MV/cm": 15.7}}}}, "changes": {"from": "Hf0.5Zr0.5O2 with Y on 6.25% of the cation sites and compensating vacancies on 1.56% of the O sites, as a (111) film at 0% biaxial strain", "the polar phase's static permittivity normal to the film": {"r²SCAN+rVV10": 5.6, "r²SCAN": 7.4, "PBEsol": 6.6, "LDA": 5.3, "methods_agree_on_the_sign": "yes"}, "the polar phase's e33, in C/m²": {"r²SCAN+rVV10": -0.57, "r²SCAN": -1.2, "PBEsol": -0.75, "LDA": -0.19, "methods_agree_on_the_sign": "yes"}, "the polar phase's d33 with its plane clamped, in pm/V": {"r²SCAN+rVV10": 3.94, "r²SCAN": 4.73, "PBEsol": 4.51, "LDA": 4.4, "methods_agree_on_the_sign": "yes"}, "the tetragonal phase's static permittivity normal to the film, with its fourfold axis at about 55° to the film's normal": {"r²SCAN+rVV10": -19.8, "LDA": -13.6, "methods_agree_on_the_sign": "yes"}}, "r²SCAN+rVV10_structure_of_the_polar_phase": {"cell_A": [[10.642, -0.169, -0.217], [-0.198, 10.244, -0.217], [-0.198, -0.169, 10.27]], "fractional_positions": {"Y": "0.9866 0.9921 0.9972; 0.7663 0.4898 0.7414", "Hf": "0.9855 0.9892 0.5030; 0.0187 0.7564 0.2466; 0.9848 0.4897 0.4967; 0.0145 0.2593 0.7497; 0.7376 0.7583 0.5023; 0.7357 0.2550 0.4984; 0.4899 0.7547 0.7336; 0.5115 0.7549 0.2471; 0.4869 0.4878 0.0047; 0.4895 0.4869 0.5057; 0.5140 0.2534 0.7474; 0.2676 0.9986 0.2488; 0.2362 0.7573 0.0024; 0.2342 0.7621 0.4996; 0.2342 0.2615 0.0065", "Zr": "0.0164 0.7507 0.7434; 0.9853 0.4899 0.0006; 0.0127 0.2562 0.2460; 0.7657 0.9958 0.7436; 0.7685 0.9980 0.2585; 0.7390 0.7681 0.0175; 0.7650 0.4972 0.2512; 0.7377 0.2573 0.0029; 0.4857 0.9863 0.9965; 0.4842 0.9913 0.4984; 0.5135 0.2549 0.2447; 0.2597 0.9989 0.7529; 0.2702 0.4931 0.7555; 0.2684 0.4977 0.2548; 0.2341 0.2576 0.5027", "O": "0.8423 0.8558 0.8727; 0.8878 0.8595 0.6268; 0.8586 0.8614 0.3811; 0.8830 0.8559 0.1355; 0.9315 0.6024 0.8329; 0.8335 0.6010 0.5646; 0.9361 0.5955 0.3217; 0.8155 0.5944 0.0675; 0.8679 0.3497 0.8763; 0.8897 0.3567 0.6211; 0.8553 0.3628 0.3751; 0.8881 0.3673 0.1281; 0.9285 0.0957 0.8119; 0.8164 0.0893 0.5672; 0.9354 0.0970 0.3339; 0.8199 0.1055 0.0911; 0.5988 0.8506 0.8789; 0.6291 0.8838 0.6253; 0.6080 0.8878 0.3771; 0.6369 0.8984 0.1282; 0.5953 0.6376 0.6119; 0.6812 0.6579 0.3293; 0.5767 0.6540 0.0827; 0.6090 0.3901 0.8752; 0.6314 0.3773 0.6158; 0.6090 0.3932 0.3731; 0.6367 0.3915 0.1235; 0.6763 0.1472 0.8312; 0.5750 0.1481 0.5827; 0.6780 0.1563 0.3270; 0.5693 0.1557 0.0752; 0.3524 0.8610 0.8714; 0.3804 0.8679 0.6208; 0.3559 0.8625 0.3708; 0.3910 0.8616 0.1229; 0.4456 0.5964 0.8385; 0.3401 0.6139 0.5944; 0.4363 0.6031 0.3431; 0.3279 0.6012 0.0853; 0.3606 0.3602 0.8794; 0.3901 0.3644 0.6301; 0.3589 0.3668 0.3818; 0.3872 0.3630 0.1295; 0.4319 0.0932 0.8280; 0.3213 0.1023 0.5817; 0.4325 0.0988 0.3314; 0.3218 0.0976 0.0795; 0.1125 0.8810 0.8694; 0.1357 0.8941 0.6204; 0.1091 0.8909 0.3771; 0.1436 0.8875 0.1287; 0.1858 0.6500 0.8295; 0.0821 0.6530 0.5748; 0.1827 0.6569 0.3279; 0.0730 0.6586 0.0763; 0.1144 0.3920 0.8778; 0.1394 0.3954 0.6262; 0.1089 0.3909 0.3762; 0.1399 0.4011 0.1262; 0.1772 0.1562 0.8328; 0.0714 0.1569 0.5795; 0.1826 0.1558 0.3269; 0.0768 0.1693 0.0810"}}, "notes_on_the_results": {"doubts": ["In r²SCAN the polar cell lies 26% of the way from the pure phase to the tetragonal phase, so its piezoelectric constants can be far from an undistorted one's.", "In every method the tetragonal cell has distorted with the cell's own period, and only 23 to 27% of the Hf and Zr that could have eight bonds keep them. That can halve its permittivity."]}, "run_times": ["one phase's search with PET-MAD, and its r²SCAN+rVV10 relaxations in our DFT code, 3 runs (95 atoms): 742 to 1,183 s each on 4 vCPUs (AMD EPYC).", "one phase's search with PET-MAD, and its r²SCAN+rVV10 relaxations in our DFT code, 3 runs (95 atoms): 990 to 1,375 s each on 8 vCPUs (AMD EPYC).", "one phase's r²SCAN+rVV10 relaxations in our DFT code as a clamped film, with starts and steps from PET-MAD, 3 runs (95 atoms): 313 to 912 s each on 8 vCPUs (Intel Xeon).", "r²SCAN+rVV10 relaxations and responses to fields and strains, for 3 phases, in our DFT code (95 atoms): 5,079 s on 16 vCPUs (Intel Xeon).", "the phases relaxed again in r²SCAN, in our DFT code, with steps from PET-MAD (95 atoms): 237 s on 8 vCPUs (AMD EPYC).", "r²SCAN relaxations and responses to fields and strains, for 2 phases, in our DFT code (95 atoms): 2,054 s on 16 vCPUs (AMD EPYC).", "the phases relaxed again in PBEsol, in our DFT code, with steps from PET-MAD (95 atoms): 186 s on 8 vCPUs (AMD EPYC).", "PBEsol relaxations and responses to fields and strains, for 2 phases, in our DFT code (95 atoms): 2,870 s on 16 vCPUs (Intel Xeon).", "the phases relaxed again in LDA, in our DFT code, with steps from PET-MAD (95 atoms): 518 s on 8 vCPUs (Intel Xeon).", "LDA relaxations and responses to fields and strains, for 3 phases, in our DFT code (95 atoms): 1,094 s on 16 vCPUs (AMD EPYC).", "HSE06 single points in our DFT code, with a search for lower electronic states (95 atoms): 30 s on one H100."]}